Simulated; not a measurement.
{"material": "amorphous SiO₂/largely crystalline HfO₂ with an oxide layer of 75% Mo and 25% Te", "family": "dipole layers between amorphous silica and largely crystalline hafnia", "design": {"dopant": "Te", "codopant": "Mo", "share": 75}, "added_cations_1e14_per_cm2": {"Mo": 5.44, "Te": 1.81}, "method": "Learned potentials made this structure. NEP89 quenched the two films, and PET-MAD relaxed them, and then, with every mass set to 25 u, melted the middle of the stack at 5000 K, held it at 3200 K for 4.5 ps, cooled it to 1400 K in 9 ps and then to 100 K, and relaxed it. r²SCAN at 500 eV (PAW, Γ point, dipole correction) then relaxed it for up to 12 steps, towards 0.12 eV/Å. Atoms tagged 0 stayed where the potentials put them, and those tagged 2 moved as one body. The undoped stacks' and crystalline oxides' values were calculated beforehand in the DFT code, with the same PAW files. A threshold shift is the vacuum step of a blank, which is the same stack with a layer of HfO₂, less this stack's.", "check_against_measurements": "This method missed its check: for six elements, differences between mean shifts were 0.32 V off, where 0.25 was allowed and predicting no change gives 0.44. That supports a large change's direction, and not its size. The other quantities are unchecked. No measured shift was compared for Mo. No measured shift was compared for Te.", "limits": "There is no silicon channel, gate metal or fixed charge, and the layer was put at the interface by hand. The potentials have no explicit long-range electrostatics. PET-MAD's energies favour large dipoles more than r²SCAN's do, so it probably exaggerates differences between layers. The slab's free faces can set its gap. The melt's height is fixed by an assumed volume for each oxide, which the added thickness mostly repeats.", "note": "This is one small glass. Its step scatters from glass to glass by 0.6 to 1.2 V, depending on the layer, so only the mean of many is a prediction. A state's shares are as the DFT code divides it among the atoms, and another division would give other shares.", "zero_of_the_shifts": "The blank only adds HfO₂ to HfO₂, which should shift nothing, yet its vacuum step lies 0.26 ± 0.05 V from that of the stack with no layer, for an unknown cause. So the zero of these shifts is unsure by about that much, and those from the blank were mostly more negative than the measured ones.", "threshold_shift_of_all_cells_V": {"mean": -0.479, "standard_error": 0.072, "cells": 123, "mean_from_the_stack_with_no_layer": -0.195}, "r2SCAN": {"vacuum_step_hafnia_less_silica_eV": -0.162, "slab_gap_eV": 1.5, "highest_filled_state_shares": {"Si": 0.0, "O": 0.95, "Hf": 0.05, "Mo": 0.0, "Te": 0.0}, "lowest_empty_state_shares": {"Si": 0.01, "O": 0.39, "Hf": 0.0, "Mo": 0.6, "Te": 0.0}, "threshold_shift_V": -1.346, "largest_force_left_eV_per_angstrom": 0.848, "dopants": {"Mo": {"effective_coordination_number": 3.79, "oxygen_bond_angstrom": 1.778, "share_of_its_oxygens_on_Si": 0.18, "share_of_its_oxygens_on_Hf": 0.32}, "Te": {"effective_coordination_number": 3.64, "oxygen_bond_angstrom": 1.943, "share_of_its_oxygens_on_Si": 0.86, "share_of_its_oxygens_on_Hf": 0.0}}, "Si_O_Si_bridges": 43, "oxygens_on_one_Si": 10, "O_O_bonds": 0}, "structure_from_the_learned_potentials": {"cell_angstrom": [10.5, 10.5, 31.0], "elements": "Si O O O O O O Si O Si O O Si O Si Si O O O O O O O Si O Si Si Si O Si O O Si O Si O O O Si Si O O O O O O Si Si O O O O O O Si Si O O O O O Si Si O O O O Si O Si O Si O Hf Hf O Hf Hf Hf O O Hf Hf O O Hf Hf O Hf O O O O O O O Hf O Hf Hf O O O Hf O O O O O O Hf O O Hf O O O Hf O O O Hf O O O Hf O Hf O O O O O O O Hf Hf O Hf Hf O O O O O O O O O O O O O O O O Mo O Te O O O Mo Mo O Te Mo O O O Mo Mo O O", "tags": "000101010101000101100110101010011100000101101001111000110010110010111110122221212221221211212122211112212211221111111222222112211121212112212111111111111111111111111111111111", "positions_angstrom": [[4.192, 7.309, 6.437], [10.113, 2.678, 7.113], [5.676, 0.878, 5.315], [4.236, 4.62, 12.384], [7.445, 2.252, 6.82], [3.927, 7.287, 12.293], [2.158, 2.069, 6.591], [8.867, 8.147, 14.543], [2.629, 6.923, 6.209], [10.056, 2.615, 14.491], [1.363, 6.406, 8.537], [2.308, 5.753, 10.9], [7.486, 5.762, 8.771], [6.693, 7.176, 8.658], [5.198, 10.013, 6.134], [8.254, 0.342, 9.906], [8.448, 8.192, 6.57], [7.766, 5.028, 10.176], [8.858, 6.533, 14.719], [10.499, 6.681, 6.17], [5.989, 3.708, 5.447], [2.964, 2.869, 11.048], [0.162, 7.292, 10.866], [3.377, 1.341, 7.387], [9.515, 8.484, 13.062], [1.363, 6.176, 6.91], [10.205, 1.779, 11.464], [5.959, 2.256, 6.197], [7.632, 5.138, 17.648], [1.162, 3.162, 7.273], [6.44, 9.789, 7.155], [7.564, 3.034, 11.924], [1.505, 6.877, 10.04], [9.247, 0.478, 11.181], [8.837, 1.728, 7.417], [5.156, 6.067, 6.077], [8.263, 9.516, 8.973], [6.666, 4.734, 7.817], [5.213, 7.354, 9.275], [9.767, 5.576, 13.766], [4.788, 8.552, 5.531], [5.204, 2.135, 11.829], [4.816, 6.0, 10.125], [4.737, 2.256, 7.297], [6.807, 0.671, 10.575], [1.644, 3.34, 8.828], [6.424, 5.077, 6.223], [6.713, 1.693, 11.855], [9.817, 3.272, 10.886], [3.46, 7.59, 15.614], [10.224, 4.216, 14.46], [8.926, 6.031, 8.088], [8.643, 1.626, 9.025], [3.774, 10.405, 6.803], [3.959, 3.014, 12.31], [8.529, 4.178, 11.307], [4.245, 7.67, 8.034], [7.83, 5.786, 5.722], [5.093, 8.602, 10.321], [1.404, 4.589, 6.586], [0.563, 6.439, 13.321], [0.373, 7.794, 12.426], [8.938, 6.659, 6.577], [8.978, 0.225, 6.805], [10.318, 1.916, 13.063], [2.813, 1.052, 8.884], [8.873, 5.228, 12.464], [2.138, 2.18, 9.858], [1.025, 1.344, 10.668], [3.838, 5.875, 11.435], [7.304, 8.719, 14.476], [8.029, 9.513, 7.363], [4.842, 9.999, 13.429], [9.542, 1.494, 25.259], [4.294, 9.328, 24.158], [0.795, 7.888, 25.682], [6.043, 1.492, 25.259], [0.799, 3.084, 20.331], [9.542, 6.744, 25.257], [4.269, 9.589, 22.023], [2.544, 8.211, 23.865], [7.792, 9.33, 24.161], [2.543, 6.74, 25.254], [4.365, 6.857, 21.712], [0.789, 5.448, 25.624], [0.793, 4.077, 24.156], [9.523, 5.719, 21.516], [7.788, 5.45, 25.631], [2.523, 0.489, 21.564], [0.757, 9.574, 22.013], [7.794, 2.642, 25.685], [4.893, 10.049, 16.012], [6.043, 2.963, 23.869], [9.543, 7.153, 20.082], [7.794, 7.892, 25.685], [4.292, 7.889, 25.683], [7.791, 4.08, 24.159], [2.601, 1.882, 20.024], [7.836, 8.376, 20.287], [6.031, 0.474, 21.539], [7.796, 1.594, 21.713], [2.543, 2.96, 23.864], [4.291, 2.639, 25.683], [4.193, 8.382, 20.33], [7.788, 0.201, 25.633], [9.531, 0.241, 23.674], [7.721, 4.293, 21.94], [2.52, 9.612, 20.132], [0.795, 2.639, 25.683], [2.538, 0.236, 23.673], [2.536, 5.747, 21.531], [7.699, 6.868, 21.715], [2.514, 7.13, 20.037], [4.244, 3.013, 20.453], [1.049, 3.134, 18.151], [7.172, 0.744, 13.13], [9.554, 9.653, 20.025], [0.793, 9.327, 24.157], [9.541, 8.215, 23.87], [6.038, 0.24, 23.673], [0.789, 0.198, 25.626], [4.293, 4.078, 24.156], [2.539, 5.486, 23.672], [0.801, 1.621, 21.796], [6.029, 6.99, 19.667], [6.043, 6.741, 25.258], [6.037, 5.489, 23.671], [6.062, 5.711, 21.547], [7.554, 2.497, 17.996], [0.789, 6.825, 21.828], [4.293, 0.198, 25.629], [0.786, 4.325, 21.997], [6.044, 8.214, 23.87], [5.955, 1.939, 20.058], [9.53, 5.49, 23.672], [7.864, 2.977, 20.206], [9.563, 0.495, 21.533], [9.542, 2.965, 23.87], [2.543, 1.491, 25.256], [0.809, 8.28, 20.353], [4.292, 5.447, 25.628], [5.789, 1.992, 15.612], [9.536, 4.338, 20.059], [4.376, 4.316, 22.015], [2.262, 4.462, 16.048], [9.653, 8.87, 15.723], [7.827, 9.588, 21.99], [3.942, 8.493, 18.203], [4.276, 1.607, 21.902], [2.592, 4.351, 20.112], [7.486, 0.081, 16.579], [0.73, 2.099, 15.48], [4.864, 4.676, 17.536], [6.009, 9.511, 20.129], [8.629, 2.281, 15.13], [1.641, 8.776, 12.503], [7.357, 1.755, 16.411], [9.586, 1.885, 19.999], [3.367, 8.965, 11.454], [3.32, 1.788, 16.533], [9.934, 0.484, 17.595], [2.44, 8.222, 9.962], [4.608, 8.309, 16.614], [3.967, 0.843, 14.988], [6.059, 4.468, 19.878], [6.536, 9.441, 12.887], [6.116, 5.637, 18.195], [0.579, 8.49, 18.191], [8.113, 8.603, 18.204], [2.568, 10.483, 14.718], [1.88, 2.944, 16.641], [9.646, 9.31, 17.579], [3.608, 2.303, 13.73], [5.968, 7.15, 16.882]]}, "structure_after_r2SCAN": {"cell_angstrom": [10.5, 10.5, 31.0], "elements": "Si O O O O O O Si O Si O O Si O Si Si O O O O O O O Si O Si Si Si O Si O O Si O Si O O O Si Si O O O O O O Si Si O O O O O O Si Si O O O O O Si Si O O O O Si O Si O Si O Hf Hf O Hf Hf Hf O O Hf Hf O O Hf Hf O Hf O O O O O O O Hf O Hf Hf O O O Hf O O O O O O Hf O O Hf O O O Hf O O O Hf O O O Hf O Hf O O O O O O O Hf Hf O Hf Hf O O O O O O O O O O O O O O O O Mo O Te O O O Mo Mo O Te Mo O O O Mo Mo O O", "tags": "000101010101000101100110101010011100000101101001111000110010110010111110122221212221221211212122211112212211221111111222222112211121212112212111111111111111111111111111111111", "positions_angstrom": [[4.192, 7.309, 6.437], [10.113, 2.678, 7.113], [5.676, 0.878, 5.315], [4.388, 4.388, 12.079], [7.445, 2.252, 6.82], [3.989, 6.974, 12.255], [2.158, 2.069, 6.591], [8.887, 8.004, 14.616], [2.629, 6.923, 6.209], [9.96, 2.324, 14.512], [1.363, 6.406, 8.537], [2.325, 5.545, 10.813], [7.486, 5.762, 8.771], [6.693, 7.176, 8.658], [5.198, 10.013, 6.134], [8.182, 0.344, 9.88], [8.448, 8.192, 6.57], [7.715, 5.005, 10.171], [8.762, 6.394, 14.809], [10.499, 6.681, 6.17], [5.989, 3.708, 5.447], [2.635, 2.698, 11.227], [0.199, 7.116, 10.929], [3.377, 1.341, 7.387], [9.626, 8.264, 13.17], [1.363, 6.176, 6.91], [10.083, 1.69, 11.504], [5.959, 2.256, 6.197], [7.222, 4.967, 17.392], [1.162, 3.162, 7.273], [6.44, 9.789, 7.155], [7.123, 2.929, 11.778], [1.541, 6.769, 10.07], [9.053, 0.439, 11.247], [8.837, 1.728, 7.417], [5.156, 6.067, 6.077], [8.263, 9.516, 8.973], [6.666, 4.734, 7.817], [5.213, 7.354, 9.275], [9.462, 5.334, 13.812], [4.788, 8.552, 5.531], [4.848, 1.72, 11.676], [4.805, 5.917, 9.957], [4.737, 2.256, 7.297], [6.67, 0.603, 10.377], [1.644, 3.34, 8.828], [6.424, 5.077, 6.223], [6.417, 1.49, 11.715], [9.559, 3.192, 11.129], [3.195, 7.74, 15.646], [9.759, 3.911, 14.471], [8.926, 6.031, 8.088], [8.643, 1.626, 9.025], [3.774, 10.405, 6.803], [3.876, 2.866, 12.246], [8.209, 4.065, 11.379], [4.245, 7.67, 8.034], [7.83, 5.786, 5.722], [5.131, 8.503, 10.419], [1.404, 4.589, 6.586], [0.342, 5.994, 13.285], [0.403, 7.446, 12.533], [8.938, 6.659, 6.577], [8.978, 0.225, 6.805], [10.416, 1.692, 13.092], [2.813, 1.052, 8.884], [8.423, 5.091, 12.591], [2.011, 2.115, 9.855], [0.747, 1.312, 10.454], [3.876, 5.686, 11.274], [7.393, 8.682, 14.432], [8.029, 9.513, 7.363], [4.974, 9.166, 13.305], [9.4, 1.331, 25.221], [4.153, 9.164, 24.12], [0.654, 7.725, 25.644], [5.902, 1.329, 25.221], [0.645, 2.944, 20.356], [9.4, 6.58, 25.22], [4.145, 9.447, 21.98], [2.402, 8.048, 23.827], [7.65, 9.167, 24.123], [2.402, 6.577, 25.217], [4.243, 6.721, 21.663], [0.648, 5.285, 25.586], [0.652, 3.914, 24.118], [9.391, 5.598, 21.494], [7.646, 5.287, 25.593], [2.373, 0.354, 21.543], [0.586, 9.43, 21.952], [7.653, 2.479, 25.647], [4.732, 10.191, 15.882], [5.902, 2.8, 23.832], [9.429, 7.039, 20.064], [7.653, 7.729, 25.647], [4.151, 7.726, 25.646], [7.65, 3.917, 24.121], [2.424, 1.745, 19.971], [7.684, 8.222, 20.235], [5.894, 0.332, 21.513], [7.653, 1.447, 21.7], [2.402, 2.797, 23.826], [4.15, 2.476, 25.645], [4.068, 8.261, 20.294], [7.647, 0.038, 25.596], [9.39, 0.078, 23.636], [7.552, 4.146, 21.907], [2.396, 9.478, 20.12], [0.654, 2.476, 25.645], [2.397, 0.073, 23.635], [2.419, 5.607, 21.492], [7.538, 6.718, 21.638], [2.403, 6.995, 19.978], [4.087, 2.855, 20.41], [0.746, 3.243, 18.165], [6.834, 0.535, 12.983], [9.38, 9.548, 19.898], [0.652, 9.164, 24.119], [9.4, 8.052, 23.832], [5.897, 0.077, 23.635], [0.648, 0.035, 25.588], [4.152, 3.915, 24.118], [2.398, 5.323, 23.634], [0.654, 1.478, 21.793], [5.857, 6.881, 19.565], [5.902, 6.578, 25.22], [5.896, 5.326, 23.634], [5.912, 5.55, 21.519], [7.537, 2.416, 18.013], [0.678, 6.679, 21.785], [4.152, 0.035, 25.591], [0.649, 4.19, 21.966], [5.903, 8.05, 23.832], [5.822, 1.808, 20.026], [9.389, 5.327, 23.634], [7.723, 2.849, 20.211], [9.415, 0.34, 21.502], [9.401, 2.802, 23.832], [2.402, 1.328, 25.218], [0.704, 8.138, 20.325], [4.151, 5.284, 25.59], [5.886, 2.007, 15.66], [9.375, 4.218, 20.055], [4.239, 4.167, 21.957], [1.784, 4.706, 16.082], [9.595, 8.71, 15.844], [7.715, 9.433, 21.933], [3.886, 8.608, 18.147], [4.123, 1.464, 21.846], [2.45, 4.211, 20.069], [6.987, -0.12, 16.87], [0.705, 2.143, 15.565], [4.427, 4.706, 17.561], [5.89, 9.388, 20.094], [8.651, 1.636, 15.107], [1.746, 8.283, 12.751], [7.389, 1.487, 16.534], [9.449, 1.753, 19.991], [3.421, 8.736, 11.695], [3.252, 2.096, 16.711], [9.472, 0.443, 17.469], [2.505, 8.073, 10.116], [4.461, 8.392, 16.532], [3.956, 1.233, 15.247], [5.918, 4.35, 19.785], [6.685, 9.124, 12.724], [5.815, 5.535, 18.128], [0.552, 8.548, 18.211], [7.993, 8.37, 18.146], [2.656, 10.886, 14.601], [1.671, 3.164, 16.722], [9.501, 9.209, 17.686], [3.816, 2.552, 13.854], [5.676, 7.094, 16.776]]}, "run_times": ["melt and quench of 2 cells with the learned potential PET-MAD, 64 runs (174 atoms): 2,649 to 7,517 s each on 4 vCPUs (AMD EPYC, Intel Xeon).", "r²SCAN relaxation, 128 runs (174 atoms): 119 to 996 s each on 16 vCPUs (AMD EPYC, Intel Xeon).", "HSE06 single point, 4 runs (174 atoms): 611 to 1,104 s each on 16 vCPUs (AMD EPYC, Intel Xeon)."]}